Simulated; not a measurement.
{"formula": "ScMnRu", "space_group": "Imma", "property": "magnetic ground state among collinear orders", "method": {"name": "r²SCAN", "program": "dft", "known_error": "On metals of V to Ni other than oxides and halides in our tests, it told rightly whether a magnet has a net moment or is an antiferromagnet in 82 of 96, made strong magnets' net moments 14% too large on average, and gave moments to 13 of 22 that have no magnetic order. Its competing phases and elements may have used any of our builds. Put on one zero, their energies agreed within 0.13 meV per atom in nine of ten, but about one magnetic run in fifty ended in another state."}, "notes": ["The moments are spins alone, and a site's is that within a sphere whose radius is about 0.4 of its atom's shortest bond.", "Plain r²SCAN's moments in the antiferromagnetic metals that we tested were about right where the measured ones are large, but 1 to 2 μB too high where those are about 2 μB or less. Plain r²SCAN also gives moments, small or large, to many metals that have no magnetic order.", "r²SCAN's large moments on Mn made several metals' volumes over 5% too large in our tests."], "caution": "Some of these results are doubtful; see the notes after them.", "structure": {"cell": {"a": 5.005, "b": 5.245, "c": 7.39}, "sites": [["Sc", "4e", 0, 0.25, 0.6262], ["Mn", "4c", 0.25, 0.25, 0.25], ["Ru", "4a", 0, 0, 0]], "relaxed_in": "r²SCAN", "starting_structure": "a calculated one from the Alexandria database"}, "values": {"magnetic_order": "antiferromagnetic", "kind_of_order_is_decided_in_this_method": true, "net_moment_μB_per_formula_unit": 0.0, "site_moments_μB": {"Mn": [3.34, -3.34]}, "list_of_orders": [{"order": "the ground state's order (spins opposed in all of the Mn–Mn pairs at 2.50 Å and all at 4.53 Å)", "energy_meV_per_magnetic_atom": -209}, {"order": "spins opposed in half of the Mn–Mn pairs at 2.50 Å and half at 4.53 Å", "energy_meV_per_magnetic_atom": -72}, {"order": "spins opposed in all of the Mn–Mn pairs at 2.50 Å and none at 4.53 Å", "energy_meV_per_magnetic_atom": -66}, {"order": "spins opposed in none of the Mn–Mn pairs at 2.50 Å and all at 4.53 Å", "energy_meV_per_magnetic_atom": -15.3}, {"order": "parallel spins", "energy_meV_per_magnetic_atom": 0}]}, "ground_state": {"method": "r²SCAN", "program": "dft", "energy_above_hull_meV_per_atom": 6}, "notes_on_the_results": {"notes": ["By their coarse meshes of k-points, the list's energies can be several meV off.", "Spins are opposed in all of the Mn–Mn pairs at 2.50 Å. The spins form alternating (101) layers, 2.1 Å apart.", "This is the lowest state found from 17 collinear starts. The list's distances and energies, per Mn, are from rougher runs with fewer k-points, on one structure close to the final one. With the two compared states relaxed and with the full k-points, this state lies 160 meV per Mn below parallel spins. The list leaves out further states, from +3.1 up."]}}